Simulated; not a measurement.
{"formula": "Sr2CaV2O8", "space_group": "R-3m", "property": "infrared spectrum", "method": {"name": "r²SCAN, from the harmonic vibrations at Γ and the Born charges", "program": "dft", "known_error": "In our tests of r²SCAN on 200 measured infrared and Raman lines of 41 crystals, half of the frequencies were within 1.6% and nine in ten within 7%, soft ones worst, but no intensity was compared with a measurement."}, "notes": ["By symmetry, the optical modes are 5A1g + 6Eg, seen in Raman spectra alone; 5A2u + 6Eu, seen in infrared spectra alone; and A1u + A2g, seen in neither.", "Only a few kinds of bond are examined in naming a mode's motion, so it may also stretch others.", "The lines are at their harmonic, transverse frequencies, and a negative one is imaginary. Stability away from Γ wasn't calculated. Intensities are areas, averaged over directions and for a mole of the formula as it's written. A relative one has the largest as 100, and is null where symmetry forbids the line. Brackets give the direction of the field that is absorbed. Only the main shares of the kinetic energy are given.", "The remaining notes are on the crystal's structure and ground state.", "In our tests on thirteen oxides of pentavalent V, the gap in r²SCAN was from 13% narrower than the measured one to 30% wider, and more often wider."], "caution": "Some of these results are doubtful; see the notes after them.", "values": {"infrared_active_lines": 11, "strongest_line_cm-1": null, "as_calculated_for_the_unstable_structure": {"strongest_line_cm-1": 803, "its_intensity_km_per_mol": 4329, "total_intensity_km_per_mol": 9181, "highest_polar_longitudinal_frequency_cm-1": 1016, "lines": [{"frequency_cm-1": -54, "symmetry": "Eu (⊥ c)", "relative_intensity": 8, "raman_active": false, "kinetic_energy": "O 53%, Ca 46%"}, {"frequency_cm-1": -27, "symmetry": "A2g", "relative_intensity": null, "raman_active": false, "kinetic_energy": "O 100%", "motion": "turns VO₄ groups"}, {"frequency_cm-1": 81, "symmetry": "A1u", "relative_intensity": null, "raman_active": false, "kinetic_energy": "O 100%", "motion": "turns VO₄ groups"}, {"frequency_cm-1": 92, "symmetry": "Eu (⊥ c)", "relative_intensity": 17, "raman_active": false, "kinetic_energy": "Sr 58%, O 29%"}, {"frequency_cm-1": 114, "symmetry": "Eg", "relative_intensity": null, "raman_active": true, "kinetic_energy": "Sr 57%, O 34%"}, {"frequency_cm-1": 128, "symmetry": "Eg", "relative_intensity": null, "raman_active": true, "kinetic_energy": "O 81%, Sr 19%", "motion": "turns VO₄ groups"}, {"frequency_cm-1": 138, "symmetry": "A1g", "relative_intensity": null, "raman_active": true, "kinetic_energy": "Sr 70%, V 18%"}, {"frequency_cm-1": 141, "symmetry": "Eg", "relative_intensity": null, "raman_active": true, "kinetic_energy": "O 42%, V 35%, Sr 22%", "motion": "shifts VO₄ groups"}, {"frequency_cm-1": 173, "symmetry": "Eu (⊥ c)", "relative_intensity": 11, "raman_active": false, "kinetic_energy": "O 57%, Ca 41%"}, {"frequency_cm-1": 175, "symmetry": "A2u (∥ c)", "relative_intensity": 5, "raman_active": false, "kinetic_energy": "Ca 85%"}, {"frequency_cm-1": 234, "symmetry": "A2u (∥ c)", "relative_intensity": 11, "raman_active": false, "kinetic_energy": "Sr 61%, O 20%"}, {"frequency_cm-1": 238, "symmetry": "A1g", "relative_intensity": null, "raman_active": true, "kinetic_energy": "V 37%, O 34%, Sr 29%", "motion": "shifts VO₄ groups"}, {"frequency_cm-1": 321, "symmetry": "Eg", "relative_intensity": null, "raman_active": true, "kinetic_energy": "O 99%", "motion": "bends VO₄ groups"}, {"frequency_cm-1": 354, "symmetry": "Eu (⊥ c)", "relative_intensity": 0, "raman_active": false, "kinetic_energy": "O 78%, V 19%", "motion": "bends VO₄ groups"}, {"frequency_cm-1": 369, "symmetry": "Eu (⊥ c)", "relative_intensity": 1, "raman_active": false, "kinetic_energy": "O 88%", "motion": "bends VO₄ groups"}, {"frequency_cm-1": 379, "symmetry": "A2u (∥ c)", "relative_intensity": 5, "raman_active": false, "kinetic_energy": "O 72%, V 28%", "motion": "bends VO₄ groups"}, {"frequency_cm-1": 397, "symmetry": "Eg", "relative_intensity": null, "raman_active": true, "kinetic_energy": "O 79%, V 21%", "motion": "bends VO₄ groups"}, {"frequency_cm-1": 430, "symmetry": "A1g", "relative_intensity": null, "raman_active": true, "kinetic_energy": "O 86%", "motion": "bends VO₄ groups"}, {"frequency_cm-1": 797, "symmetry": "Eg", "relative_intensity": null, "raman_active": true, "kinetic_energy": "O 65%, V 35%", "motion": "stretches V–O antisymmetrically"}, {"frequency_cm-1": 803, "symmetry": "Eu (⊥ c)", "relative_intensity": 100, "raman_active": false, "kinetic_energy": "O 65%, V 35%", "motion": "stretches V–O antisymmetrically"}, {"frequency_cm-1": 852, "symmetry": "A2u (∥ c)", "relative_intensity": 25, "raman_active": false, "kinetic_energy": "O 86%", "motion": "stretches V–O"}, {"frequency_cm-1": 874, "symmetry": "A1g", "relative_intensity": null, "raman_active": true, "kinetic_energy": "O 84%, V 16%", "motion": "stretches V–O"}, {"frequency_cm-1": 917, "symmetry": "A1g", "relative_intensity": null, "raman_active": true, "kinetic_energy": "O 83%, V 17%", "motion": "stretches V–O"}, {"frequency_cm-1": 941, "symmetry": "A2u (∥ c)", "relative_intensity": 28, "raman_active": false, "kinetic_energy": "O 85%", "motion": "stretches V–O"}]}}, "structure": {"cell": {"a": 5.592, "c": 19.776}, "sites": [["Sr", "6c", 0, 0, 0.1997], ["Ca", "3a", 0, 0, 0], ["V", "6c", 0, 0, 0.4033], ["O", "6c", 0, 0, 0.3187], ["O", "18h", 0.1657, 0.8343, 0.0982]], "relaxed_in": "r²SCAN", "starting_structure": "a calculated one from the Open Quantum Materials Database"}, "ground_state": {"method": "r²SCAN", "program": "dft", "energy_above_hull_meV_per_atom": 18, "magnetic_order": "none"}, "notes_on_the_results": {"notes": ["No line or strength counts as a value, since the structure is unstable.", "The Born charges, as means over directions and each element's atoms, are 2.88 for Sr, 2.59 for Ca, 3.42 for V and −1.90 for O. A line's dipole needn't follow from the mean Born charges, since their principal values run from −3.38 to −0.93 for O.", "An imaginary frequency means that in r²SCAN the crystal would distort along that vibration. Moving the atoms along the vibration at 54i cm⁻¹ would lower the space group to Cm or C2, or further, depending on how its components are combined."]}, "run_times": {"this_property": ["r²SCAN DFPT Γ-point phonons, permittivity and Born charges with their ground state (13 atoms, 4×4×4 k-mesh, further k-points of its own for the field's response): 17 s on 16 vCPUs (AMD EPYC)."]}}